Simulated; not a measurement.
{"formula": "Rh2GeP", "space_group": "Pmc2_1", "property": "Bader charges", "method": {"name": "r²SCAN, with Bader's analysis of the density", "program": "our DFT code", "known_error": "In our tests on over 100 crystals, our DFT code's and VASP's mean charges of an element differed by 0.01 e in the median, and by about 0.3 e at most, in perchlorates, where our DFT code's match a calculation with all the electrons."}, "notes": ["Sites are numbered by element in the order of the structure's list, and are given only where an element's atoms differ by 0.05 e or more.", "A Bader charge is not an oxidation state: in a salt it's usually smaller, and in an alloy it also counts how the atoms share the space.", "Our own script averages the atoms' charges, and gives any maximum of the density on a bond between two like atoms of a non-metal or metalloid to those atoms.", "Electrons between the atoms, as in an electride, count as an atom's unless the density has a maximum there."], "values": {"mean_charges_e": {"Rh": -0.22, "Ge": 0.51, "P": -0.07}, "charges_of_unlike_sites_e": {"Rh1": -0.12, "Rh2": -0.31}, "mean_basin_volumes_Å3": {"Rh": 15.3, "Ge": 13.1, "P": 14.4}}, "structure": {"cell": {"a": 3.482, "b": 6.088, "c": 5.482}, "sites": [["Rh", "2a", 0, 0.0339, 0], ["Rh", "2b", 0.5, 0.4355, 0.0202], ["Ge", "2a", 0, 0.3351, 0.702], ["P", "2b", 0.5, 0.1732, 0.3221]], "relaxed_in": "r²SCAN", "starting_structure": "a calculated one from the Open Quantum Materials Database"}, "ground_state": {"method": "r²SCAN", "program": "our DFT code", "energy_above_hull_meV_per_atom": 28, "magnetic_order": "none"}, "notes_on_the_results": {"notes": ["The remaining notes are on the crystal's structure and ground state.", "The crystal lies 28 meV per atom above another structure of this formula, one from Alexandria in space group P2_1/c."]}, "run_times": {"this_property": ["Our DFT code, r²SCAN single point with Bader charges (8 atoms, 756 k-points): 76 s on 4 vCPUs (Intel Xeon)."]}}